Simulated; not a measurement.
{"formula": "Bi2O2Se", "space_group": "I4/mmm", "property": "point defect", "of": {"defect": "O vacancy"}, "method": {"name": "r²SCAN supercell at one k-point, searched from several starting structures in PBEsol, corrected for its size, and set against HSE06's band edges, with the energies of the states that are stable or nearly so from a larger supercell of 120 atoms", "program": "VASP 6.6.1, with our DFT code for the band edges and the permittivity, and pydefect 0.10.1 for the correction", "known_error": "Seven anion vacancies' levels were 0.6 eV from measured ones on average; formation energies were 0.5 eV off for Schottky and Frenkel pairs, nearly all in halides, and a like calculation of neutral oxygen vacancies was 0.8 eV off; those tests had no larger supercell."}, "notes": ["The remaining notes are on the crystal's structure and ground state.", "Without spin–orbit coupling, the gap in r²SCAN of a compound of Pb, Bi or Po can be far wider than the real one, as it is in PbTe and Bi₂Te₃.", "With spin–orbit coupling a gap in r²SCAN is usually too narrow, so it needn't be nearer the real one than the gap without."], "caution": "Some of these results are doubtful; see the notes after them.", "structure": {"cell": {"a": 3.893, "c": 12.287}, "sites": [["Bi", "4e", 0, 0, 0.3524], ["O", "4d", 0, 0.5, 0.25], ["Se", "2a", 0, 0, 0]], "relaxed_in": "r²SCAN", "starting_structure": "a calculated one from the Materials Project"}, "values": {"host_band_gap_eV": 1.09, "stable_charges": [2, 1, 0], "further_charges_may_be_stable": true, "transition_levels": [{"charges": "+2/+1", "above_valence_band_eV": 1.09, "below_conduction_band_eV": 0.0, "kind": "shallow donor"}, {"charges": "+1/0", "above_valence_band_eV": 1.09, "below_conduction_band_eV": 0.0, "kind": "shallow donor"}], "formation_energy_with_fermi_level_at_valence_band_top_eV": {"+2": -1.16, "+1": -0.07, "0": 1.03}, "formation_energy_with_fermi_level_in_mid_gap_eV": -0.06, "growth_for_these_energies": {"favours_the_defect": "most", "chemical_potentials_from_elements_at_0_K_eV": {"O": -2.26}, "in_equilibrium_with": ["elemental Bi", "solid Bi₂Se₃ from the Materials Project"]}, "opposite_growth": {"chemical_potentials_from_elements_at_0_K_eV": {"O": -1.46}, "in_equilibrium_with": ["solid Bi₂O₂(SeO₃) from the Materials Project"], "adds_to_formation_energy_eV": 0.8}}, "ground_state": {"method": "r²SCAN", "program": "our DFT code", "energy_above_hull_meV_per_atom": 0, "magnetic_order": "none"}, "notes_on_the_results": {"notes": ["Charges from +2 to 0 were calculated, in a supercell of 60 atoms whose images lie 11.0 Å apart. There, at one mean-value k-point, away from Γ, VASP relaxed six defect structures with PBEsol, and then, with r²SCAN, the best at each charge that the defect held. A relaxation stops, often at its first step in the second functional, once it is predicted to gain under 4 meV more in the first or 8 meV in the second, and that gain is counted. One that runs out of steps may have up to 50 meV left. The size correction (after Kumagai and Oba) uses a static permittivity taken as 165 to over 200 by axis. In our DFT code's perturbation theory with r²SCAN a polar vibration is too near zero in frequency to fix the permittivity, and that vibration is taken as real and very soft.", "Aligned by the mean electrostatic potential, HSE06's valence-band top lies 0.26 eV below r²SCAN's, and its conduction-band bottom 0.03 eV above r²SCAN's, whose gap is 0.81 eV with the supercell's settings. These values leave out spin–orbit coupling, which narrows the ground state's gap by 0.26 eV. Unless it is said below, a deep level stays put while those edges move, so its depth changes by that edge's shift.", "With r²SCAN, VASP also relaxed the states that are stable or nearly so in a larger supercell, of 120 atoms whose images lie 14.0 Å apart, and corrected them likewise. That changed their energies by −0.08 eV at +2, +0.06 eV at +1 and +0.14 eV at 0. The results include those changes, while the structures and any other state's energy are the first cell's. Counting from the valence-band top, the first cell alone gave (+2/0) at 1.09 eV.", "The level (+2/+1) is shallow: no deeper state of its electron was found by a search that began in PBEsol, and a hydrogen-like model with a calculated band mass of 0.19 free-electron masses binds it by under 0.01 eV. The level (+1/0) is shallow: no deeper state of its electron was found by a search that began in PBEsol, and a hydrogen-like model with a calculated band mass of 0.19 free-electron masses binds it by under 0.01 eV.", "At a charge of +2, its 4 nearest Bi (at first 2.32 Å away) move about 0.3 Å outwards, and its 4 nearest O (at first 2.75 Å away) move about 0.05 Å inwards.", "At a charge of 0 it or the atoms near it can rearrange, but the best such structure that was found misses being stable by 0.21 eV where it comes nearest: its 4 nearest Bi (at first 2.32 Å away) move by up to 0.3 Å outwards and 0.3 Å inwards, and its 4 nearest O (at first 2.75 Å away) move about 0.05 Å outwards.", "No run was made at a negative charge, since the search stops where PBEsol shows no level of the defect's own for more electrons, so such a state isn't ruled out.", "O₂ is taken as no richer than at 1000 K and 1 bar, and all else is at 0 K. With the Fermi level less than 0.58 eV above the valence-band top its energy is below zero, so it would form until it had pushed the Fermi level back."]}, "run_times": {"this_property": ["Our DFT code, r²SCAN single point, 2 runs (5 atoms): 5 s (100 k-points) and 5 s (400 k-points) on 4 vCPUs (AMD EPYC).", "Our DFT code, HSE06 single point with band energies (5 atoms, 147 k-points, bands at 4 k-points): 31 s on 16 vCPUs (AMD EPYC).", "Our DFT code, r²SCAN single point with band energies (5 atoms, 243 k-points, bands at 4 k-points): 6 s on 4 vCPUs (AMD EPYC).", "Our DFT code, r²SCAN DFPT Γ-point phonons, permittivity and Born charges with their ground state (5 atoms, 147 k-points, 1,176-point k-mesh for the density and further k-points of its own for the field's response): 49 s on 4 vCPUs (AMD EPYC).", "Our DFT code, r²SCAN DFPT Γ-point phonons with their ground state (5 atoms, 800 k-points): 22 s on 16 vCPUs (AMD EPYC).", "pydefect, finite-size charge corrections, 8 runs: 3 s each on 4 vCPUs (AMD EPYC), summing to 24 s.", "Its runs, timed or not, include those on the perfect crystal, and any on an element, but not those behind its hull of competing phases."]}}